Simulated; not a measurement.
{"formula": "ThIrSb", "space_group": "F-43m", "property": "effective masses", "method": {"name": "r²SCAN+rVV10 without spin–orbit coupling or phonons, as the bare bands' conductivity masses, averaged over each edge's carriers at 300 K", "program": "The DFT code and BoltzTraP2 26.3.1", "known_error": "We have no test on the bands of thorium, whose masses depend strongly on the functional."}, "notes": ["The distance to the next band is the least at one k-point, among the states within 0.1 eV of the edge.", "A density-of-states mass gives the effective density of states at 300 K, and can lie under the conductivity mass where a band isn't parabolic.", "Spin–orbit coupling splits a degenerate valence top, and in our tests on nine cubic crystals made the holes' density-of-states mass 1.8 times lighter.", "In reality an actinide's 5f bands are much changed by spin–orbit coupling and by correlation, which are left out, so the figures for any edge that is made of them are only a rough guide.", "The remaining notes are on the crystal's structure and ground state.", "Without spin–orbit coupling, a narrow gap in r²SCAN+rVV10 of a compound of Sb, Te, Hg or Tl can be too wide as well as too narrow."], "caution": "Some of these results are doubtful; see the notes after them.", "structure": {"cell": {"a": 6.713}, "sites": [["Th", "4a", 0, 0, 0], ["Ir", "4c", 0.25, 0.25, 0.25], ["Sb", "4b", 0.5, 0.5, 0.5]], "relaxed_in": "r²SCAN+rVV10", "starting_structure": "a calculated one from the Alexandria database"}, "values": {"electron_mass_mₑ": 0.079, "electron_density_of_states_mass_mₑ": 0.071, "effective_density_of_conduction_states_at_300_K_per_cm3": 4.8e+17, "conduction_bottom_at": "Γ", "distance_to_the_next_conduction_band_eV": 0.89, "hole_mass_mₑ": 0.7, "hole_density_of_states_mass_mₑ": 3.1, "effective_density_of_valence_states_at_300_K_per_cm3": 1.4e+20, "valence_top_at": "L", "distance_to_the_next_valence_band_eV": 0.0}, "ground_state": {"method": "r²SCAN+rVV10", "program": "dft", "energy_above_hull_meV_per_atom": 0, "magnetic_order": "none"}, "notes_on_the_results": {"notes": ["Two bands meet at the valence top, to within 5 meV.", "HSE06 puts the valence top at Γ, so the holes' masses may differ from these.", "The gap of these bands, 0.55 eV, is well under HSE06's with spin–orbit coupling, 1.00, so a light band's mass is probably too light."]}, "run_times": {"this_property": ["r²SCAN+rVV10 single point with band energies, 6 runs (3 atoms, 7×7×7 k-mesh): from 5 s (bands at 35 k-points) to 10 s (bands at 320 k-points) on 4 vCPUs, summing to 46 s.", "BoltzTraP2, band interpolation and Boltzmann transport (3 atoms, 4 bands, 665 irreducible k-points): 33 s on 4 vCPUs (AMD EPYC).", "Together these used 5.3 vCPU-minutes."]}}